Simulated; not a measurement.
{"formula": "RbFeS2", "space_group": "Immm", "property": "surface energy and band edges", "of": {"face": "(0 0 1)", "termination": "Rb, with S at 0.15 Å beneath it as cut"}, "method": {"name": "r²SCAN+rVV10 on a slab, with HSE06 for the band edges that are marked so", "program": "dft", "known_error": "Magnets with a gap are untested, and on ten faces of other crystals ionisation energies were on average 0.8 eV too low in r²SCAN and 0.4 eV off in HSE06, and up to 1.7 and 1.1 too low."}, "notes": ["The slab was started in the crystal's magnetic order, and no other was tried at the face.", "The moments are sizes, for each element's outermost atoms, however deep those lie. Each is within a sphere whose radius is about 0.4 of its atom's shortest bond, so a change in that bond at the face changes the value by that alone.", "The cut breaks 10.8 Rb–S (3.30 Å) bonds per nm², for the two new faces together.", "The slab's atoms weren't shaken in DFT, so any distortion that orders the orbitals at the face may have been missed. In our tests with a U on six faces whose ions have a choice of orbitals, shaking lowered two surface energies, by 12 and 23%.", "The slab is bare and stoichiometric. A learned potential (PET-OMat) chose its cut and starting positions, from which r²SCAN+rVV10 relaxed it, with its middle held. A reconstruction may have been missed.", "The remaining notes are on the crystal's structure and ground state.", "A real form can lie above another if it is made at high pressure or temperature. DFT can also misrank two forms, as r²SCAN puts rutile above anatase, and hcp Co above bcc.", "Without a U, the gap in r²SCAN+rVV10 of a compound with moments on an open d shell can be several times too narrow.", "r²SCAN+rVV10 can choose the wrong magnetic order, or give one to a crystal that really has none."], "structure": {"cell": {"a": 5.386, "b": 6.854, "c": 11.232}, "sites": [["Rb", "4i", 0, 0, 0.3282], ["Fe", "4e", 0.2492, 0, 0], ["S", "4g", 0, 0.257, 0], ["S", "4j", 0.5, 0, 0.1583]], "relaxed_in": "r²SCAN+rVV10", "starting_structure": "a calculated one from the Materials Project", "slab": {"atoms": 32, "thickness_A": 22.5, "surface_cell": {"a": 5.39, "b": 6.85, "gamma": 90.0}}}, "values": {"surface_energy_J_per_m2": 0.29, "ionisation_energy_eV": 4.12, "electron_affinity_eV": 2.83, "ionisation_energy_hse06_eV": 4.67, "electron_affinity_hse06_eV": 2.25, "gap_at_face_eV": 1.29, "tensile_surface_stress_averaged_over_directions_N_per_m": 0.3, "outer_atoms_move_out_from_slab_middle_A": {"Rb": -0.2}, "moment_within_spheres_of_topmost_atoms_μB": {"Fe": 3.23}, "their_moment_within_spheres_in_the_crystal_μB": {"Fe": 3.21}}, "ground_state": {"method": "r²SCAN+rVV10", "program": "dft", "energy_above_hull_meV_per_atom": 8, "magnetic_order": "antiferromagnetic"}, "notes_on_the_results": {"notes": ["The remaining notes are on the crystal's structure and ground state.", "The crystal lies 8 meV per atom above another structure of this formula, one from the Materials Project in space group C2/c."]}, "run_times": {"this_property": ["The learned potential PET-OMat, first guess at the structure, which DFT may not use (8 atoms): 13 s on 4 vCPUs (Intel Xeon).", "The learned potential PET-OMat, screening and relaxations of candidate slabs, 3 runs (at most 96 atoms): from 37 s (1 face) to 2.7 min (12 faces) on 16 vCPUs, summing to 4.6 min.", "r²SCAN+rVV10 relaxation in a fixed cell, 5 runs (spin-polarised, cell with vacuum): from 24 s (32 atoms, 9 k-points, 2 steps) to 47 s (48 atoms, 6 k-points, 4 steps) on 16 vCPUs (AMD EPYC), summing to 3.2 min.", "r²SCAN+rVV10 single point, 6 runs (spin-polarised, cell with vacuum): from 15 s (24 atoms, 16 k-points) to 48 s (48 atoms, 8 k-points) on 16 vCPUs (AMD EPYC), summing to 2.6 min.", "r²SCAN+rVV10 single point, 4 runs (spin-polarised): from 16 s (8 atoms, 64 k-points) to 39 s (24 atoms, 6 k-points, cell with vacuum) on 4 vCPUs (AMD EPYC), summing to 96 s.", "r²SCAN+rVV10 single point with band energies, 2 runs (spin-polarised, cell with vacuum): 69 s (32 atoms, 12 k-points, bands at 22 k-points) and 1.8 min (48 atoms, 8 k-points, bands at 18 k-points) on 16 vCPUs (AMD EPYC).", "r²SCAN+rVV10 single point with band energies (8 atoms, 32 k-points, bands at 1 k-point, spin-polarised): 11 s on 4 vCPUs (AMD EPYC).", "HSE06 single point with band energies (8 atoms, 32 k-points, bands at 5 k-points, spin-polarised): 25 s on 16 vCPUs (AMD EPYC).", "HSE06 single point, 2 runs (6 k-points, spin-polarised, cell with vacuum): 77 s (24 atoms) and 2.6 min (32 atoms) on 16 vCPUs (AMD EPYC).", "Together these used 4.8 vCPU-hours.", "These runs were for 3 cuts of its faces together."]}}